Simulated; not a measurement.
{"formula": "Zr6PdBi2", "space_group": "P-62m", "property": "electric field gradients and quadrupole couplings", "method": {"name": "r²SCAN", "program": "our DFT code", "known_error": "In our tests on 74 crystals, 83 quadrupole couplings of various elements lay typically 10% from the measured ones, and within 25% four times in five, though small ones can be far off."}, "notes": ["The gradients are for atoms at rest. Vzz is the tensor's principal value of largest size. A coupling is the size of eQVzz/h, for the isotope's tabulated quadrupole moment Q (Stone, IAEA, INDC(NDS)-0833, 2021, and for Bi arXiv:2503.19488). A site's number counts its element's sites in the structure's order. The gradients are calculated with harder PAW data than usual, which can change the gradients at elements other than Bi by about a tenth.", "Spin–orbit coupling is left out, which can move the gradients at and beside Bi. In our tests it moved some heavy elements' by next to nothing, and Bi's in Bi₂Se₃ by over half.", "The gradient at Pd is what is left of large parts that cancel. In our repeats of gradients over 0.3 × 10²¹ V/m² that passed our other checks, our DFT code's and VASP's sizes differed by over a quarter at 3 of 36 sites of Pd and 12 of 55 of Pt."], "caution": "Some of these results are doubtful; see the notes after them.", "structure": {"cell": {"a": 7.961, "c": 3.73}, "sites": [["Zr", "3f", 0.4007, 0, 0], ["Zr", "3g", 0.7534, 0, 0.5], ["Pd", "1a", 0, 0, 0], ["Bi", "2d", "1/3", "2/3", 0.5]], "relaxed_in": "r²SCAN", "starting_structure": "a calculated one, made by putting other elements into a structure from the Materials Project or the Crystallography Open Database and relaxing it with the learned potential PET-OMat"}, "values": {"sites": {"Zr1": {"Vzz_1e21_V_per_m2": 6.16, "asymmetry": 0.93, "isotope": "91Zr", "quadrupole_coupling_size_MHz": 26.2, "highest_NQR_line_MHz": 7.01}, "Zr2": {"Vzz_1e21_V_per_m2": -4.89, "asymmetry": 0.3, "isotope": "91Zr", "quadrupole_coupling_size_MHz": 20.8, "highest_NQR_line_MHz": 6.13}, "Pd": {"Vzz_1e21_V_per_m2": 14.7, "asymmetry": 0.0, "isotope": "105Pd", "quadrupole_coupling_size_MHz": 234, "highest_NQR_line_MHz": 70.3}, "Bi": {"Vzz_1e21_V_per_m2": 5.16, "asymmetry": 0.0, "Vzz_axis": "along c", "isotope": "209Bi", "quadrupole_coupling_size_MHz": 52.7, "highest_NQR_line_MHz": 8.78}}}, "ground_state": {"method": "r²SCAN", "program": "our DFT code", "energy_above_hull_meV_per_atom": 0, "magnetic_order": "none"}, "notes_on_the_results": {"notes": ["By Löwdin's projections, Bi's p orbital along the axis of Vzz holds 1.21 electrons, and the two across it 1.25 each on average. These counts move charge from anions to cations, so they compare only between sites with like neighbours, and to about 0.03 electron. In our tests an imbalance of under 0.2 electron followed the gradient poorly.", "At Zr1, Zr2 and Pd, a coarser mesh of k-points may change the gradient by up to a quarter, or by 0.04 × 10²¹ V/m² where it is small.", "Where the asymmetry is near 1, Vzz's sign and axis say little."]}, "run_times": {"this_property": ["Our DFT code, r²SCAN single point with electric field gradients (9 atoms, 2,662 k-points, 800 eV cutoff): 77 s on 16 vCPUs (AMD EPYC).", "Our DFT code, r²SCAN single point with electric field gradients (9 atoms, 1,088 k-points, 800 eV cutoff): 1.7 min on 4 vCPUs (AMD EPYC).", "Our DFT code, r²SCAN single point (9 atoms, 637 k-points): 42 s on 4 vCPUs (AMD EPYC).", "Together these used 30 vCPU-minutes."]}}